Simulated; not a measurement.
{"formula": "NiSiF6·6H2O", "space_group": "R-3", "property": "band gap", "method": {"name": "HSE06, without phonons or spin–orbit coupling", "program": "dft", "known_error": "In our tests on 44 magnetic insulators of 3d metals, HSE06 missed the measured gap, mostly an edge of absorption, by 0.7 eV on average, and was usually too wide."}, "notes": ["The least direct gap is taken within one spin.", "Excitations within a partly filled d shell can absorb light far below this gap.", "Coordinates of k are in the reciprocal axes of the conventional cell.", "The remaining notes are on the crystal's structure and ground state.", "r²SCAN+U+rVV10 can choose the wrong magnetic order, or give one to a crystal that really has none."], "caution": "The crystal's structure or ground state is in some doubt; see the notes after the results.", "values": {"band_gap_eV": 6.77, "gap_type": "between opposite spins", "valence_top_at": "zone-boundary point k = (0, 1, 0.5)", "conduction_bottom_at": "zone-boundary point k = (0.5, 0, 0.5)", "least_direct_gap_eV": 6.79, "least_direct_gap_at": "zone-boundary point k = (0.5, 0.5, 0)", "sizes_of_the_largest_moments_within_atomic_spheres_μB": {"Ni": 1.75}}, "structure": {"cell": {"a": 9.08, "c": 9.293}, "sites": [["Ni", "3a", 0, 0, 0], ["H", "18f", 0.0339, 0.1926, 0.7771], ["H", "18f", 0.0373, 0.5579, 0.7891], ["Si", "3b", 0, 0, 0.5], ["O", "18f", 0.0028, 0.8148, 0.1237], ["F", "18f", 0.1211, 0.1714, 0.6051]], "relaxed_in": "r²SCAN+U+rVV10 (U = 2.4 eV on Ni)", "starting_structure": "a calculated one from the Alexandria database"}, "ground_state": {"method": "r²SCAN+U+rVV10", "program": "dft", "energy_above_hull_meV_per_atom": 0, "band_gap_eV": 5.37, "magnetic_order": "ferromagnetic", "kind_of_order_is_decided_in_this_method": false}, "notes_on_the_results": {"notes": ["The valence top is in the majority spin, and the conduction bottom in the other.", "The remaining notes are on the crystal's structure and ground state.", "The crystal's relaxation moved far from the starting structure.", "The magnetic order is undecided, since the lowest states are too close to rank with confidence."]}, "run_times": {"this_property": ["HSE06 single point with band energies (26 atoms, 3×3×3 k-mesh, bands at 3 k-points, spin-polarised): 46 s on 16 vCPUs (Intel Xeon)."]}}